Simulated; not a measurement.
{"formula": "NpRu2", "space_group": "Fd-3m", "property": "a calculation that gave no result", "of": {"calculation": "a slab", "settings": {"faces": 3, "most_electrons": 2100, "hybrid_electrons": 1200, "states": true, "thickness": 12, "hybrid": false}, "face": "(2 1 0)", "cut": "2 of 2"}, "method": {"name": "a slab, for the crystal as relaxed in r²SCAN", "program": "dft"}, "notes": ["The remaining notes are on the crystal's structure and ground state.", "A partly filled 5f shell has several states in r²SCAN, and a calculation can end in one that is up to 0.1 eV per atom above the lowest, with another gap and another ranking of the magnetic orders. In our tests, r²SCAN's volumes for metals with moments on uranium, plutonium or americium ran from 6% too small to 15% too large.", "The ground state's moments on neptunium are the spins alone, without the orbital moments that spin–orbit coupling brings. The real moments on neptunium, and their order, may be quite different, and in many such metals they vanish.", "DFT can miss strong correlation in the 5f bands of neptunium, so the real states at the Fermi level may be quite different.", "The magnetic orders were compared without spin–orbit coupling, which is strong on Ru, and can change which is lowest.", "r²SCAN can give a metal moments that are too large, or that the real one lacks, and can choose the wrong order."], "structure": {"origin_choice": 2, "cell": {"a": 7.508}, "sites": [["Np", "8a", 0.125, 0.125, 0.125], ["Ru", "16d", 0.5, 0.5, 0.5]], "relaxed_in": "r²SCAN", "starting_structure": "a measured one from the Crystallography Open Database"}, "ground_state": {"method": "r²SCAN", "program": "dft", "energy_above_hull_meV_per_atom": 0, "magnetic_order": "ferrimagnetic"}, "notes_on_the_results": {"notes": ["The slab of (2 1 0) gave no values. A run needed more time or memory than it was given."]}, "run_times": {"this_calculation": ["The learned potential PET-OMat, first guess at the structure, which DFT may not use (6 atoms): 8 s on 4 vCPUs (AMD EPYC).", "The learned potential PET-OMat, screening and relaxations of candidate slabs, 4 runs (at most 96 atoms): from 1.8 min (1 face) to 7.3 min (7 faces) on 16 vCPUs, summing to 16 min.", "r²SCAN relaxation in a fixed cell, with its SCF unconverged, 3 runs (spin-polarised, cell with vacuum): from 94 min (36 atoms, 28 k-points, 1 step) to 4.6 h (42 atoms, 20 k-points, 9 steps) on 16 vCPUs (AMD EPYC), summing to 7.9 h.", "r²SCAN relaxation in a fixed cell, with its SCF unconverged, 2 runs (84 atoms, 12 k-points, spin-polarised, cell with vacuum): 2.4 to 4.3 h each on 32 vCPUs.", "r²SCAN relaxation in a fixed cell, out of memory, 2 runs (spin-polarised, cell with vacuum): 4 s (42 atoms, 20 k-points) and 8 s (84 atoms, 12 k-points) on 32 vCPUs (AMD EPYC).", "r²SCAN relaxation in a fixed cell, unfinished (36 atoms, 28 k-points, spin-polarised, cell with vacuum): 5.0 h on 32 vCPUs (AMD EPYC).", "r²SCAN relaxation in a fixed cell (36 atoms, 25 k-points, spin-polarised, cell with vacuum, 12 steps): 2.3 h on 16 vCPUs (AMD EPYC).", "r²SCAN relaxation in a fixed cell (36 atoms, 25 k-points, spin-polarised, cell with vacuum, 13 steps): 3.0 h on 32 vCPUs (AMD EPYC).", "r²SCAN single point, 2 runs (spin-polarised): 3.8 min (12 atoms, 1,152 k-points) and 65 min (36 atoms, 64 k-points, cell with vacuum) on 16 vCPUs (AMD EPYC).", "Together these used 656 vCPU-hours."]}}